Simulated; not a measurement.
{"formula": "C6H16FeN2O6P2", "space_group": "P-1", "property": "orbital make-up of the electronic states", "method": {"name": "r²SCAN+rVV10, with Löwdin's projections of the states", "program": "our DFT code", "known_error": "In our tests on 61 crystals, our DFT code and VASP agreed within 0.05 eV on a centre and 1 point on a share nine times in ten, but another choice of orbitals often changes a share by 10 to 60% of itself, and typically moves a centre by 0.1 eV, or by 0.3 for an early metal's d and 0.7 for a metal's p."}, "notes": ["Our DFT code projects the states on free atoms' orbitals, made orthogonal by Löwdin's method, and our own script averages over energy, so counts and shares are approximate.", "A shell's centre is the mean energy of the middle 80% of its filled states, over all its element's atoms, and its marks are the means around their 10% and 90% points. Its count includes its share of the bonds, so a formally empty shell has one too.", "What a shell has below the lowest energy that is counted, as in the 2s bands of N, O and F, is left out, so its count can be short.", "Energies are from the valence-band top, and states are counted down to −12 eV. A shell may have gaps between its marks, so its centre is a mean and needn't be a level. Weight in a distant band can pull a mark far out, and the centre too.", "The shares of the highest filled and the lowest empty state are means over any states that are degenerate with them. Those within 0.3 eV can differ, since a flatter band nearby can outweigh that state.", "The rest of the states lies in shells that aren't named, such as most elements' outer s, or in no orbital, as between the atoms. Most metals' empty p shells aren't projected on, so their neighbours' counts and shares take in part of that weight.", "The remaining notes are on the crystal's structure and ground state.", "In a crystal of molecules, the gap in r²SCAN+rVV10 was typically 35 to 45% narrower than by G₀W₀ in our tests."], "values": {"filled_shells": {"N 2p": {"electrons_per_atom": 3.0, "centre_eV": -6.15, "lower_mark_eV": -8.0, "upper_mark_eV": -0.7}, "H 1s": {"electrons_per_atom": 0.5, "centre_eV": -6.35, "lower_mark_eV": -9.4, "upper_mark_eV": -3.2}, "Fe 3d": {"electrons_per_atom": 6.7, "centre_eV": -1.61, "lower_mark_eV": -5.6, "upper_mark_eV": -0.3}, "C 2p": {"electrons_per_atom": 3.0, "centre_eV": -6.26, "lower_mark_eV": -9.2, "upper_mark_eV": -3.2}, "P 3p": {"electrons_per_atom": 2.6, "centre_eV": -4.16, "lower_mark_eV": -7.7, "upper_mark_eV": -1.7}, "O 2p": {"electrons_per_atom": 4.4, "centre_eV": -5.47, "lower_mark_eV": -9.0, "upper_mark_eV": -1.7}}, "shares_within_0.3_eV_of_the_valence_band_top_percent": {"Fe 3d": 42, "O 2p": 19, "N 2p": 17, "P 3p": 7, "C 2p": 4, "H 1s": 1, "the rest": 10}, "shares_within_0.3_eV_of_the_conduction_band_bottom_percent": {"N 2p": 43, "O 2p": 24, "Fe 3d": 21, "P 3p": 3, "C 2p": 2, "H 1s": 1, "the rest": 6}, "shares_of_the_highest_filled_state_percent": {"Fe 3d": 39, "O 2p": 21, "N 2p": 19, "P 3p": 7, "C 2p": 3, "H 1s": 1, "the rest": 9}, "shares_of_the_lowest_empty_state_percent": {"N 2p": 42, "Fe 3d": 25, "O 2p": 23, "P 3p": 2, "C 2p": 1, "H 1s": 1, "the rest": 6}}, "structure": {"cell": {"a": 7.412, "b": 8.525, "c": 10.835, "alpha": 96.17, "beta": 104.46, "gamma": 110.45}, "sites": [["N", "2i", 0.1447, 0.3732, 0.0236], ["N", "2i", 0.265, 0.117, 0.9094], ["H", "2i", 0.0044, 0.6111, 0.4659], ["H", "2i", 0.0788, 0.9102, 0.4478], ["H", "2i", 0.116, 0.5761, 0.3453], ["H", "2i", 0.1186, 0.7512, 0.7026], ["H", "2i", 0.1662, 0.2097, 0.4314], ["H", "2i", 0.2193, 0.6745, 0.8844], ["H", "2i", 0.1771, 0.166, 0.1732], ["H", "2i", 0.3066, 0.8817, 0.4552], ["H", "2i", 0.3087, 0.7324, 0.174], ["H", "2i", 0.3733, 0.1786, 0.6294], ["H", "2i", 0.3858, 0.5116, 0.5999], ["H", "2i", 0.3654, 0.1919, 0.3218], ["H", "2i", 0.36, 0.9197, 0.1109], ["H", "2i", 0.4542, 0.7068, 0.8583], ["H", "2i", 0.3934, 0.9365, 0.7071], ["H", "2i", 0.542, 0.4627, 0.7303], ["Fe", "2i", 0.167, 0.2607, 0.9015], ["C", "2i", 0.031, 0.6468, 0.3764], ["C", "2i", 0.1479, 0.8401, 0.3976], ["C", "2i", 0.2031, 0.1306, 0.2682], ["C", "2i", 0.2903, 0.6528, 0.811], ["C", "2i", 0.3446, 0.8699, 0.1981], ["C", "2i", 0.3886, 0.4191, 0.6625], ["P", "2i", 0.1261, 0.8948, 0.2364], ["P", "2i", 0.2107, 0.4191, 0.7565], ["O", "2i", 0.0903, 0.186, 0.3382], ["O", "2i", 0.1219, 0.4431, 0.1161], ["O", "2i", 0.2432, 0.733, 0.7053], ["O", "2i", 0.3313, 0.2578, 0.5798], ["O", "2i", 0.3081, -0.0033, 0.919], ["O", "2i", 0.474, 0.0504, 0.6953]], "relaxed_in": "r²SCAN+rVV10", "starting_structure": "a measured one from the Crystallography Open Database"}, "ground_state": {"method": "r²SCAN+rVV10", "program": "our DFT code", "energy_above_hull_meV_per_atom": 426, "magnetic_order": "none"}, "notes_on_the_results": {"notes": ["The remaining notes are on the crystal's structure and ground state.", "Its volume ends 7% smaller than in the measured structure from which it began. The calculation leaves out thermal and zero-point expansion."]}, "run_times": {"this_property": ["Our DFT code, r²SCAN+rVV10 single point with density of states (66 atoms, 48 k-points, 378-point k-mesh for the density of states): 4.0 min on 16 vCPUs (Intel Xeon)."]}}